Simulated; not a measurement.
{"formula": "Ba5SnTe6", "space_group": "C2/m", "property": "electronic permittivity and Born charges", "method": {"name": "HSE06 perturbation theory, with the ions held, on the structure from r²SCAN+rVV10", "program": "dft", "known_error": "In our tests of HSE06 on 19 crystals without moments, the electronic permittivity was typically 2% from the measured one, and at worst 35% too low."}, "notes": ["The indices and the reflectance, at normal incidence, hold well below the gap and above the vibrations, and the polarisability is by Clausius and Mossotti's relation. A single permittivity is a mean over directions, and the single index and the reflectance follow from the mean electronic permittivity. The principal indices are listed lowest first, and the birefringence is their spread.", "Tensors have x along a and y in the plane of a and b, and a Born tensor is that of the atom at its site's listed position, with a row for each direction of the field. An element's sites are numbered in the structure's order.", "The structure's stability wasn't tested in HSE06.", "The values leave out spin–orbit coupling.", "The remaining notes are on the crystal's structure and ground state.", "The gap in r²SCAN+rVV10 is typically 20 to 30% too narrow, by our tests.", "With spin–orbit coupling a gap in r²SCAN+rVV10 is usually too narrow, so it needn't be nearer the real one than the gap without."], "structure": {"cell": {"a": 8.472, "b": 14.67, "c": 8.472, "beta": 109.51}, "sites": [["Ba", "2a", 0, 0, 0], ["Ba", "4g", 0, 0.3315, 0], ["Ba", "4h", 0, 0.1661, 0.5], ["Sn", "2d", 0, 0.5, 0.5], ["Te", "4i", 0.2618, 0, 0.7429], ["Te", "8j", 0.2403, 0.34, 0.7414]], "relaxed_in": "r²SCAN+rVV10", "starting_structure": "a calculated one from the Alexandria database"}, "values": {"electronic_permittivity": 6.41, "refractive_index": 2.53, "principal_refractive_indices": [2.53, 2.531, 2.536], "birefringence": 0.005, "reflectance_below_the_gap": 0.188, "electronic_polarisability_Å3_per_formula_unit": 76.2, "electronic_permittivity_tensor": [[6.41, 0, -0.01], [0, 6.4, 0], [-0.01, 0, 6.43]], "born_charges_e": [{"site": "Ba1", "mean": 2.62, "tensor": [[2.91, 0, 0.07], [0, 2.0, 0], [0.06, 0, 2.94]]}, {"site": "Ba2", "mean": 2.61, "tensor": [[2.23, 0, -0.03], [0, 2.68, 0], [-0.03, 0, 2.94]]}, {"site": "Ba3", "mean": 2.42, "tensor": [[2.65, 0, 0.01], [0, 2.65, 0], [0, 0, 1.94]]}, {"site": "Sn", "mean": 3.91, "tensor": [[3.91, 0, -0.02], [0, 3.87, 0], [-0.02, 0, 3.93]]}, {"site": "Te1", "mean": -2.78, "tensor": [[-3.09, 0, 0.48], [0, -2.48, 0], [0.46, 0, -2.76]]}, {"site": "Te2", "mean": -2.76, "tensor": [[-2.6, 0.28, -0.24], [0.23, -2.89, 0.42], [-0.22, 0.39, -2.77]]}]}, "ground_state": {"method": "r²SCAN+rVV10", "program": "dft", "energy_above_hull_meV_per_atom": 37, "magnetic_order": "none"}, "run_times": {"this_property": ["HSE06 single point (12 atoms, 12 k-points): 13 s on 16 vCPUs (Intel Xeon).", "HSE06 DFPT permittivity and Born charges with their ground state (12 atoms, 12 k-points, further k-points of its own for the field's response): 3.3 min on 32 vCPUs (Intel Xeon).", "Together these used 1.8 vCPU-hours."]}}